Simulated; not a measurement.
{"formula": "MgSnAsP", "space_group": "Cc", "property": "surface energy and band edges", "of": {"face": "(0 0 1)", "terminations": ["half a plane of AsP, with MgSn at 1.46 Å beneath it as cut", "half a plane of AsP, with MgSn at 1.46 Å beneath it as cut"]}, "method": {"name": "r²SCAN+rVV10 on a slab, with HSE06 for the band edges that are marked so", "program": "dft", "known_error": "In our tests on ten faces, ionisation energies were on average 0.4 eV off in HSE06 and 0.8 in r²SCAN, and up to 1.1 and 1.7 too low (MgO), and seven faces' affinities 0.3 and 0.4 eV off on average, and up to 0.9 and 1.2; the surface energy is untested."}, "notes": ["The band edges are the crystal's own, and leave out the face's states in the gap, which either side may hold.", "The cut leaves half of one plane on each side, and a face that ends in a whole plane can have very different values.", "The cut breaks 2.8 Mg–As (2.61 Å), 2.8 Mg–P (2.54 Å), 2.8 Sn–As (2.60 Å) and 2.8 Sn–P (2.52 Å) bonds per nm², for the two new faces together.", "The slab's two sides end in the same planes, but their atoms may lie differently, so its energy and stress are their means, and any pair of numbers has one for each.", "The slab is bare and stoichiometric. A learned potential (PET-OMat) chose its cut and starting positions, from which r²SCAN+rVV10 relaxed it, with its middle held. A reconstruction may have been missed.", "The values leave out spin–orbit coupling.", "The remaining notes are on the crystal's structure and ground state.", "The gap in r²SCAN+rVV10 is typically 20 to 30% too narrow, by our tests."], "caution": "Some of these results are doubtful; see the notes after them.", "structure": {"cell": {"a": 8.455, "b": 8.457, "c": 7.181, "beta": 125.78}, "sites": [["Mg", "4a", 0, 0.1332, 0], ["Sn", "4a", 0.0102, 0.3784, 0.5001], ["As", "4a", 0.131, 0.1234, 0.7495], ["P", "4a", 0.1301, 0.3782, 0.2507]], "relaxed_in": "r²SCAN+rVV10", "starting_structure": "a calculated one from the Open Quantum Materials Database", "slab": {"atoms": 64, "thickness_A": 23.3, "surface_cell": {"a": 5.98, "b": 11.96, "gamma": 90.0}}}, "values": {"mean_surface_energy_J_per_m2": 0.92, "ionisation_energy_eV": [5.49, 5.49], "electron_affinity_eV": [4.12, 4.12], "ionisation_energy_hse06_eV": [5.69, 5.69], "electron_affinity_hse06_eV": [4.0, 4.0], "filled_surface_states_above_valence_top_eV": 0.41, "empty_surface_states_below_conduction_bottom_eV": 0.38, "mean_tensile_surface_stress_averaged_over_directions_N_per_m": 1.0, "outer_atoms_move_out_from_slab_middle_A": [{"P": 0.02, "As": 0.12}, {"P": 0.03, "As": 0.13}]}, "ground_state": {"method": "r²SCAN+rVV10", "program": "dft", "energy_above_hull_meV_per_atom": 2, "magnetic_order": "none"}, "notes_on_the_results": {"notes": ["Relaxing forms new As–P bonds of 2.34 Å.", "It moves Sn atoms by up to 1.1 Å, so the values are of a face that has rearranged, and may no longer end as it was cut."]}, "run_times": {"this_property": ["The learned potential PET-OMat, first guess at the structure, which DFT may not use (8 atoms): 13 s on 4 vCPUs (AMD EPYC).", "The learned potential PET-OMat, screening and relaxations of candidate slabs, 4 runs (at most 128 atoms): from 57 s (1 face) to 3.2 min (14 faces) on 16 vCPUs (AMD EPYC), summing to 6.8 min.", "r²SCAN+rVV10 relaxation in a fixed cell, 14 runs (cell with vacuum): from 16 s (24 atoms, 9 k-points, 4 steps) to 4.5 min (64 atoms, 24 k-points, 7 steps) on 16 vCPUs (AMD EPYC), summing to 19 min.", "r²SCAN+rVV10 single point, 7 runs: from 11 s (8 atoms, 54 k-points) to 36 s (24 atoms, 9 k-points, cell with vacuum) on 4 vCPUs (AMD EPYC), summing to 2.4 min.", "r²SCAN+rVV10 single point, 29 runs: from 7 s (16 atoms, 30 k-points) to 3.0 min (64 atoms, 40 k-points, cell with vacuum) on 16 vCPUs (AMD EPYC), summing to 29 min.", "r²SCAN+rVV10 single point with band energies, 4 runs (cell with vacuum): from 55 s (40 atoms, 9 k-points, bands at 20 k-points) to 2.7 min (64 atoms, 15 k-points, bands at 22 k-points) on 16 vCPUs (AMD EPYC), summing to 6.1 min.", "r²SCAN+rVV10 single point with band energies, 2 runs (8 atoms, bands at 1 k-point): 7 s (32 k-points) and 11 s (75 k-points) on 4 vCPUs (AMD EPYC).", "HSE06 single point with band energies (8 atoms, 75 k-points, bands at 3 k-points): 31 s on 16 vCPUs (AMD EPYC).", "HSE06 single point, 6 runs (cell with vacuum): from 28 s (24 atoms, 4 k-points) to 3.0 min (48 atoms, 6 k-points) on 16 vCPUs (AMD EPYC), summing to 9.7 min.", "Together these used 19 vCPU-hours.", "These runs were for 7 cuts of its faces together."]}}